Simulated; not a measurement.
{"formula": "SiC", "space_group": "P3m1", "property": "surface energy and band edges", "of": {"face": "(0 0 0 1)", "terminations": ["C, with Si at 0.62 Å beneath it as cut", "Si, with C at 0.63 Å beneath it as cut"], "pattern": "1 of 2 that end so"}, "method": {"name": "r²SCAN on a slab", "program": "dft"}, "notes": ["The cut breaks 12.2 Si–C (1.89 Å) bonds per nm², for the two new faces together.", "The slab's two sides differ, so its energy and stress are their means, and any pair of numbers is in the order of the terminations.", "The slab is bare and stoichiometric. A learned potential (PET-OMat) chose its cut.", "The remaining notes are on the crystal's structure and ground state.", "The gap in r²SCAN is typically 20 to 30% too narrow, by our tests."], "caution": "Some of these results are doubtful; see the notes after them.", "values": {"mean_surface_energy_J_per_m2": null, "ionisation_energy_eV": null, "electron_affinity_eV": null}, "structure": {"cell": {"a": 3.078, "c": 67.986}, "sites": [["Si", "1a", 0, 0, 0], ["Si", "1a", 0, 0, 0.0741], ["Si", "1a", 0, 0, 0.1482], ["Si", "1a", 0, 0, 0.2963], ["Si", "1a", 0, 0, 0.3704], ["Si", "1a", 0, 0, 0.5185], ["Si", "1a", 0, 0, 0.5926], ["Si", "1a", 0, 0, 0.7408], ["Si", "1a", 0, 0, 0.8519], ["Si", "1b", "1/3", "2/3", 0.0371], ["Si", "1b", "1/3", "2/3", 0.1852], ["Si", "1b", "1/3", "2/3", 0.2593], ["Si", "1b", "1/3", "2/3", 0.4074], ["Si", "1b", "1/3", "2/3", 0.4815], ["Si", "1b", "1/3", "2/3", 0.6296], ["Si", "1b", "1/3", "2/3", 0.7037], ["Si", "1b", "1/3", "2/3", 0.7778], ["Si", "1b", "1/3", "2/3", 0.926], ["Si", "1c", "2/3", "1/3", 0.1111], ["Si", "1c", "2/3", "1/3", 0.2222], ["Si", "1c", "2/3", "1/3", 0.3333], ["Si", "1c", "2/3", "1/3", 0.4445], ["Si", "1c", "2/3", "1/3", 0.5556], ["Si", "1c", "2/3", "1/3", 0.6667], ["Si", "1c", "2/3", "1/3", 0.8148], ["Si", "1c", "2/3", "1/3", 0.8889], ["Si", "1c", "2/3", "1/3", 0.963], ["C", "1a", 0, 0, 0.0278], ["C", "1a", 0, 0, 0.1019], ["C", "1a", 0, 0, 0.176], ["C", "1a", 0, 0, 0.3241], ["C", "1a", 0, 0, 0.3982], ["C", "1a", 0, 0, 0.5463], ["C", "1a", 0, 0, 0.6204], ["C", "1a", 0, 0, 0.7686], ["C", "1a", 0, 0, 0.8797], ["C", "1b", "1/3", "2/3", 0.0649], ["C", "1b", "1/3", "2/3", 0.213], ["C", "1b", "1/3", "2/3", 0.2871], ["C", "1b", "1/3", "2/3", 0.4352], ["C", "1b", "1/3", "2/3", 0.5093], ["C", "1b", "1/3", "2/3", 0.6574], ["C", "1b", "1/3", "2/3", 0.7315], ["C", "1b", "1/3", "2/3", 0.8056], ["C", "1b", "1/3", "2/3", 0.9538], ["C", "1c", "2/3", "1/3", 0.139], ["C", "1c", "2/3", "1/3", 0.2501], ["C", "1c", "2/3", "1/3", 0.3612], ["C", "1c", "2/3", "1/3", 0.4723], ["C", "1c", "2/3", "1/3", 0.5834], ["C", "1c", "2/3", "1/3", 0.6945], ["C", "1c", "2/3", "1/3", 0.8426], ["C", "1c", "2/3", "1/3", 0.9167], ["C", "1c", "2/3", "1/3", 0.9908]], "relaxed_in": "r²SCAN", "starting_structure": "a calculated one from the Materials Project", "slab": {"atoms": 108, "thickness_A": 136.0, "surface_cell": {"a": 3.08, "b": 3.08, "gamma": 120.0}}}, "ground_state": {"method": "r²SCAN", "program": "dft", "energy_above_hull_meV_per_atom": 0, "magnetic_order": "none"}, "notes_on_the_results": {"notes": ["As cut, the slab has an electric field inside, from a polar cut or from charge that passes between its sides, and it wasn't relaxed. Another termination of this face needn't have one. Such a field tilts a slab's levels, and makes its energy depend on its thickness. So its figures are unreliable, and none is given as a value."], "on_the_method": {"known_error": "None applies, since it gives no value."}}, "run_times": {"this_property": ["The learned potential PET-OMat, first guess at the structure, which DFT may not use (54 atoms): 16 s on 4 vCPUs (AMD EPYC).", "The learned potential PET-OMat, screening and relaxations of candidate slabs (at most 128 atoms, 1 face): 2.9 min on 16 vCPUs (AMD EPYC).", "r²SCAN single point, 6 runs: from 8 s (54 atoms, 49 k-points) to 3.4 min (108 atoms, 324 k-points, cell with vacuum) on 16 vCPUs (AMD EPYC), summing to 8.9 min.", "r²SCAN single point with band energies, 2 runs (54 atoms, bands at 1 k-point): 9 s (49 k-points) and 11 s (64 k-points) on 16 vCPUs (AMD EPYC).", "HSE06 single point with band energies (54 atoms, 64 k-points, bands at 1 k-point): 61 s on 32 vCPUs (AMD EPYC).", "Together these used 3.8 vCPU-hours.", "These runs were for 2 cuts of its faces together."]}}